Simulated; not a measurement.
{"formula": "Cs2MgZnP2", "space_group": "Ibam", "property": "spin–orbit splittings at the band edges", "method": {"name": "r²SCAN with spin–orbit coupling", "program": "dft", "known_error": "In our tests on 11 semiconductors with no atom heavier than tellurium, r²SCAN's split-off energies were typically 5% under the measured ones (in Carrier and Wei, arXiv:cond-mat/0403409), while its gaps are usually too narrow, and its spin splittings have had only one test against measurement (Sakano et al., arXiv:1205.3005)."}, "notes": ["The bands, and so the gap, were made self-consistent with spin–orbit coupling, with no atom moved.", "The crystal has an inversion, which with time reversal keeps every level twofold, so no band's spins are split.", "Coordinates of k are in the reciprocal axes of the conventional cell."], "caution": "The crystal's structure or ground state is in some doubt; see the notes after the results.", "structure": {"cell": {"a": 6.154, "b": 17.045, "c": 6.194}, "sites": [["Cs", "8j", 0.2459, 0.3237, 0], ["Mg", "4a", 0, 0, 0.25], ["Zn", "4b", 0.5, 0, 0.25], ["P", "8j", 0.2386, 0.5794, 0]], "relaxed_in": "r²SCAN+rVV10", "starting_structure": "a calculated one from the Alexandria database"}, "values": {"r²SCAN_gap_without_the_coupling_eV": 1.1, "r²SCAN_gap_with_the_coupling_eV": 1.08, "valence_top_at": "zone-boundary point k = (0, 1, 0)", "conduction_bottom_at": "Γ", "valence_spin_splitting_meV": 0, "valence_spin_splitting_coefficient_α_eV_Å": 0, "conduction_spin_splitting_meV": 0, "conduction_spin_splitting_coefficient_α_eV_Å": 0}, "ground_state": {"method": "r²SCAN+rVV10", "program": "dft", "energy_above_hull_meV_per_atom": 15, "magnetic_order": "none"}, "notes_on_the_results": {"notes": ["Without the coupling, neither edge is a threefold level that lies clear of the other bands, so no split-off energy is given.", "The remaining notes are on the crystal's structure and ground state.", "At its size, the gap in r²SCAN+rVV10 is typically 20 to 40% too narrow, by our tests, and can be under half the real one."]}, "run_times": {"this_property": ["r²SCAN single point, 2 runs (12 atoms): 8 s (32 k-points) and 12 s (120 k-points) on 4 vCPUs (Intel Xeon).", "r²SCAN single point with band energies (12 atoms, 32 k-points, bands at 60 k-points): 6 s on 16 vCPUs (Intel Xeon).", "r²SCAN single point with band energies, 3 runs (12 atoms, 32 k-points): from 6 s (bands at 5 k-points) to 10 s (bands at 7 k-points) on 4 vCPUs, summing to 25 s.", "r²SCAN+SOC single point with band energies (12 atoms, 32 k-points, with a search for the band edges over many further k-points): 17 s on 16 vCPUs (Intel Xeon).", "Together these used 9.1 vCPU-minutes."]}}